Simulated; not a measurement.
{"property": "hyperfine couplings of a paramagnetic defect, as ESR and ENDOR would see them", "host": "α-quartz SiO₂", "formula": "SiO2", "defect": "a vacancy of Si next to an interstitial H", "symbol": "v_Si–H_i", "charge": 1, "spin_S": "1", "method": "Every coupling is calculated by DFT, and not measured, in the plane-wave PAW program VASP 6.6.1 (a patched build), with the tensors as in Szász, Hornos, Marsman and Gali (Phys. Rev. B 88, 075202). Each is under its method's name: the screened hybrid HSE06; DD-PBE0, an unscreened hybrid with a share of 1/ε∞ = 0.417 of exact exchange (with ε∞ from r²SCAN in our DFT code); the meta-GGA r²SCAN; or the GGA PBEsol. With less exact exchange a trapped carrier tends to spread further. The cell has 144 sites, on r²SCAN's lattice from our DFT code, with the Γ point alone, a cutoff of 400 eV and the PAW files H, O and Si_GW. The starting structure and the spin came from an earlier search over sites, shapes and spins, in r²SCAN and HSE06 in our DFT code. HSE06 relaxed it at that spin, aiming at forces under 0.05 eV/Å. Each method was then made self-consistent at that one structure and spin, from HSE06's orbitals. The contact term includes VASP's perturbative term for the core's polarisation at O, which VASP finds with a GGA's potential in every method. It leaves out the frozen core's polarisation at Si. The calculation is scalar-relativistic, with no spin–orbit coupling, and so has no g shift and no orbital term. It has no vibrations either. Nuclear spins, moments and abundances are from EasySpin's table, after Stone (IAEA INDC(NDS)-0658 and 0650).", "lab_check": "For nuclei other than transition-metal guests' own, the method passed its check against 73 measured couplings of 45 centres: HSE06's median error in a coupling's size was 7%, with 65 within 30%. DD-PBE0's was 7%, r²SCAN's 10% and PBEsol's 19%. HSE06's median error in 16 measured quadrupole couplings' sizes was 8%, and 58 of 71 centres had the point group of their source's model. Signs weren't checked, and many of the measured values were read from abstracts or from others' tables. Another 8 measured centres have no finished calculation.", "known_error": "In tests in HSE06 on a few centres, the largest coupling of the atom with the most spin changed by up to 7% in a cell twice as large (5 centres, in SiC, AlN, Si₃N₄ and HfO₂), by up to 3% with a higher cutoff and finer grids (9 centres), and by under 1% when relaxed further (10). In the first two of those tests, weaker couplings changed by up to 11% and 6%. All of those were at the Γ point. For five more centres in smaller cells of InGaZnO₄, In₂O₃ and ZnO, three of them at a mean-value point, the higher cutoff and finer grids changed none by over 4%. In narrower gaps the spin reaches further, and the errors are larger: for Se⁺ in Si, in PBEsol, 512 sites on a mesh changed the nearest Si's coupling by about 20%, and a weaker one by over a factor of two. Each PAW file was tested on a few small radicals or free ions, against all-electron X2C in PySCF in the same functional, with the coupling's operator by our own code. Each isotope below has VASP's error in a for the worst test with s-like spin, and for the worst with pure p or d spin, whose a comes from polarisation alone, where there was such a test. Those errors are percentages of the all-electron HSE06 value, and a positive one lies on the side away from zero. With p or d spin, much of r²SCAN's and PBEsol's difference from HSE06 in a is this error in the core's treatment, so b and the atoms' spins compare the functionals more fairly. The field gradients weren't tested in that way. Quadrupole couplings of B, Zn, Ga, Ge and In may be somewhat off. Searching 61 defects again, with three times the random moves, found a lower state at 7 of their 183 stable charges (4%).", "definitions": "Couplings are for H = S·A·I, with the state's whole spin S, and include the sign of the isotope's magnetic moment. The isotropic part a is the contact term. The axial part b is half of the dipolar principal value of largest size, so an axial tensor has a + 2b along its axis and a − b across it. At g = 2, 28.0 MHz splits a line by 1 mT. Vzz is the electric field gradient's principal value of largest size, and η is |Vxx − Vyy|/|Vzz|. In the methods other than HSE06, b and Vzz are from the principal values whose axes lie nearest to HSE06's. An atom's spin is the net spin, in electrons, of all the space that is nearer to it than to any other atom, so a vacancy's is shared among its neighbours. The parts by angular momentum are those within its PAW sphere, which misses much of a diffuse orbital and can take in some of a neighbour's. Places are in Å from the defect's middle. They and the axes are in the Cartesian frame of the primitive cell below. A small v is a vacancy.", "structure_in_HSE06": {"in_words": "One O lies between the sites, with 2 Si at 1.69 to 1.70 Å and 1 H at 2.12 Å. One Si lies between the sites, with 4 O at 1.57 to 1.80 Å. One H lies between the sites, with 1 O at 0.96 Å. One O lies 0.84 Å from a 2-fold site of O, with 1 O at 1.21 Å. A 2-fold site of O is empty, 1.69 Å from the O, 4.78 Å from the Si and 1.97 Å from the H. A 4-fold site of Si is empty, 1.63 Å from the O, 4.55 Å from the Si and 1.24 Å from the H. A 2-fold site of O is empty, 1.39 Å from the O, 5.69 Å from the Si and 2.39 Å from the H. A 4-fold site of Si is empty, 4.42 Å from the O, 1.51 Å from the Si and 3.80 Å from the H. A host's atom between the sites, with an empty site beside it, has sometimes just swung aside, with its bonds whole.", "atoms_as_element_x_y_z_spin": ["O 1.54 -1.45 0.67 0.00", "Si -2.07 2.19 -2.15 0.00", "O -0.30 0.33 -0.54 0.96", "H -0.47 -1.32 1.35 0.00", "O -0.72 -0.92 2.19 0.00", "O 0.36 1.11 0.11 1.02", "Si 2.52 -1.20 2.03 0.00", "O -2.44 0.70 -2.50 0.00", "O -2.53 2.65 -0.70 0.00", "O -0.53 2.55 -2.40 0.00", "Si 1.65 -2.48 -0.67 0.00", "O -2.95 3.22 -3.33 0.00", "O 2.66 0.20 2.90 0.00", "O 0.39 -3.19 -1.50 0.00", "O 2.50 -1.78 -1.83 0.00", "O 4.03 -1.49 1.54 0.00", "Si 0.17 -4.38 -2.64 0.00", "O -3.34 -0.81 -4.43 0.00", "O 2.48 2.12 4.73 0.00", "O -0.28 -5.75 -1.90 0.00", "O 4.48 0.47 5.03 0.00", "O 5.66 -1.76 5.37 0.00"]}, "spin_on_all_atoms_by_element": {"HSE06": {"H": 0.0, "O": 2.0, "Si": 0.0}, "DD-PBE0": {"H": 0.0, "O": 2.0, "Si": 0.0}, "r²SCAN": {"H": 0.0, "O": 2.0, "Si": 0.0}, "PBEsol": {"H": 0.01, "O": 1.99, "Si": 0.0}}, "isotopes": {"¹⁷O": {"I": "5/2", "γ/2π_MHz/T": -5.774, "Q_barn": -0.0256, "natural_abundance_percent": 0.038, "tests_on_radicals": {"with s-like spin": {"all_electron_a_in_HSE06_MHz": -275, "VASP's_error_percent": {"HSE06": 3, "r²SCAN": 15, "PBEsol": 6}}, "with pure p spin": {"all_electron_a_in_HSE06_MHz": -58.8, "VASP's_error_percent": {"HSE06": 5, "r²SCAN": 69, "PBEsol": 19}}, "VASP's_error_in_b_in_HSE06_percent": 2}}, "¹H": {"I": "1/2", "γ/2π_MHz/T": 42.577, "natural_abundance_percent": 99.9885, "tests_on_radicals": {"with s-like spin": {"all_electron_a_in_HSE06_MHz": 1440, "VASP's_error_percent": {"HSE06": 0, "r²SCAN": 1, "PBEsol": 0}}}}, "²⁹Si": {"I": "1/2", "γ/2π_MHz/T": -8.465, "natural_abundance_percent": 4.6832, "tests_on_radicals": {"with s-like spin": {"all_electron_a_in_HSE06_MHz": -416, "VASP's_error_percent": {"HSE06": 1, "r²SCAN": -5, "PBEsol": 2}}, "with pure p spin": {"all_electron_a_in_HSE06_MHz": -145, "VASP's_error_percent": {"HSE06": 3, "r²SCAN": -15, "PBEsol": 8}}, "VASP's_error_in_b_in_HSE06_percent": -1}}}, "about_the_shells": "No symmetry was imposed on the runs. The approximate point group has those of the crystal's operations that keep the nearby atoms within 0.07 Å (0.2 Å in a flexible network, if its bonds match), and the main spins and their couplings within 15%, in HSE06 or on a mesh if one was run. Spins and tensors are averaged over it, since the supercell and its k-point often have less symmetry than the defect. Where they split like nuclei by more than that, the group found is too low. A shell is the nuclei of one element that lie about as far from the defect's middle and whose principal values match within about 5% of the largest, by symmetry or by chance. Its values are their mean, and its place, neighbours and axis are those of one of them. Only the defect's own atoms, those with the most spin and the most strongly coupled are given, and none that lies nearly as close to the defect's image in the next cell. The values are for one frozen structure, whose spin can be gathered on fewer atoms than ESR finds. A real centre that hops or tunnels between like distortions shows their average, and one on another of the host's sites may differ.", "approximate_point_group": "C1", "shells": [{"nucleus": "¹⁷O", "count": 1, "role": "the defect's own and the one with the most spin in HSE06", "place_Å": "0.36 1.11 0.11", "neighbours": "1 O at 1.21 Å", "spin_on_each_atom": {"HSE06": 1.02, "DD-PBE0": 1.027, "r²SCAN": 1.016, "PBEsol": 1.009}, "spin_in_its_sphere_in_HSE06": {"s": 0.014, "p": 0.841}, "isotropic_a_MHz": {"HSE06": -36.4, "DD-PBE0": -52.8, "r²SCAN": -55.0}, "core's_part_of_a_in_HSE06_MHz": 77.4, "axial_b_MHz": {"HSE06": 47.8, "DD-PBE0": 49.1, "r²SCAN": 47.7, "PBEsol": 45.3}, "principal_values_in_HSE06_MHz": [-84.7, -83.7, 59.2], "axis_of_b_in_HSE06": "0.54 0.65 0.54", "quadrupole_coupling_eQVzz/h_MHz": {"HSE06": -8.42, "DD-PBE0": -8.34, "r²SCAN": -8.65, "PBEsol": -8.4}, "η_in_HSE06": 0.03}, {"nucleus": "¹⁷O", "count": 1, "role": "the defect's own", "place_Å": "-0.30 0.33 -0.54", "from_the_nearest_atom_with_the_most_spin_Å": 1.21, "neighbours": "1 O at 1.21 Å", "spin_on_each_atom": {"HSE06": 0.96, "DD-PBE0": 0.96, "r²SCAN": 0.959, "PBEsol": 0.954}, "spin_in_its_sphere_in_HSE06": {"s": 0.014, "p": 0.787}, "isotropic_a_MHz": {"HSE06": -35.1, "DD-PBE0": -50.9, "r²SCAN": -52.7}, "core's_part_of_a_in_HSE06_MHz": 72.7, "axial_b_MHz": {"HSE06": 44.9, "DD-PBE0": 46.0, "r²SCAN": 45.0, "PBEsol": 42.7}, "principal_values_in_HSE06_MHz": [-81.5, -78.6, 54.8], "axis_of_b_in_HSE06": "0.55 0.64 0.54", "quadrupole_coupling_eQVzz/h_MHz": {"HSE06": -8.69, "DD-PBE0": -8.73, "r²SCAN": -8.84, "PBEsol": -8.5}, "η_in_HSE06": 0.02}, {"nucleus": "¹H", "count": 1, "role": "the defect's own", "place_Å": "-0.47 -1.32 1.35", "from_the_nearest_atom_with_the_most_spin_Å": 2.85, "neighbours": "1 O at 0.96 Å", "spin_on_each_atom": {"HSE06": 0.003, "DD-PBE0": 0.002, "r²SCAN": 0.004, "PBEsol": 0.005}, "isotropic_a_MHz": {"HSE06": -0.13, "DD-PBE0": -0.13, "r²SCAN": -0.14, "PBEsol": -0.09}, "axial_b_MHz": {"HSE06": 3.84, "DD-PBE0": 3.85, "r²SCAN": 3.83, "PBEsol": 3.81}, "principal_values_in_HSE06_MHz": [7.55, -4.27, -3.67], "axis_of_b_in_HSE06": "0.15 0.74 -0.66"}, {"nucleus": "¹⁷O", "count": 1, "role": "the defect's own", "place_Å": "1.54 -1.45 0.67", "from_the_nearest_atom_with_the_most_spin_Å": 2.87, "neighbours": "2 Si at 1.69 to 1.70 Å", "spin_on_each_atom": {"HSE06": 0.001, "DD-PBE0": 0.0, "r²SCAN": 0.001, "PBEsol": 0.002}, "isotropic_a_MHz": {"HSE06": 1.27, "DD-PBE0": 1.54, "r²SCAN": 1.09, "PBEsol": 0.92}, "core's_part_of_a_in_HSE06_MHz": 0.01, "axial_b_MHz": {"HSE06": -0.24, "DD-PBE0": -0.23, "r²SCAN": -0.22, "PBEsol": -0.24}, "principal_values_in_HSE06_MHz": [1.74, 1.28, 0.79], "quadrupole_coupling_eQVzz/h_MHz": {"HSE06": -7.65, "DD-PBE0": -7.75, "r²SCAN": -7.48, "PBEsol": -7.29}, "η_in_HSE06": 0.12}, {"nucleus": "²⁹Si", "count": 1, "role": "the defect's own", "place_Å": "-2.07 2.19 -2.15", "from_the_nearest_atom_with_the_most_spin_Å": 3.48, "neighbours": "4 O at 1.57 to 1.80 Å", "spin_on_each_atom": {"HSE06": 0.001, "DD-PBE0": 0.0, "r²SCAN": 0.001, "PBEsol": 0.001}, "isotropic_a_MHz": {"HSE06": 0.11, "DD-PBE0": 0.07, "r²SCAN": 0.04, "PBEsol": 0.13}, "axial_b_MHz": {"HSE06": -0.44, "DD-PBE0": -0.44, "r²SCAN": -0.44, "PBEsol": -0.44}, "principal_values_in_HSE06_MHz": [-0.77, 0.57, 0.53], "axis_of_b_in_HSE06": "0.64 -0.50 0.59"}, {"nucleus": "²⁹Si", "count": 1, "place_Å": "2.52 -1.20 2.03", "from_the_nearest_atom_with_the_most_spin_Å": 3.7, "neighbours": "4 O at 1.61 to 1.70 Å", "spin_on_each_atom": {"HSE06": 0.0, "DD-PBE0": 0.0, "r²SCAN": 0.0, "PBEsol": 0.0}, "isotropic_a_MHz": {"HSE06": -0.15, "DD-PBE0": -0.13, "r²SCAN": -0.22, "PBEsol": -0.22}, "axial_b_MHz": {"HSE06": -0.26, "DD-PBE0": -0.27, "r²SCAN": -0.27, "PBEsol": -0.26}, "principal_values_in_HSE06_MHz": [-0.68, 0.12, 0.1], "axis_of_b_in_HSE06": "0.63 -0.51 0.58"}, {"nucleus": "²⁹Si", "count": 1, "place_Å": "1.65 -2.48 -0.67", "from_the_nearest_atom_with_the_most_spin_Å": 3.9, "neighbours": "4 O at 1.58 to 1.69 Å", "spin_on_each_atom": {"HSE06": 0.0, "DD-PBE0": 0.0, "r²SCAN": 0.001, "PBEsol": 0.001}, "isotropic_a_MHz": {"HSE06": -0.01, "DD-PBE0": -0.02, "r²SCAN": -0.05, "PBEsol": -0.01}, "axial_b_MHz": {"HSE06": -0.31, "DD-PBE0": -0.31, "r²SCAN": -0.31, "PBEsol": -0.31}, "principal_values_in_HSE06_MHz": [-0.63, 0.31, 0.28], "axis_of_b_in_HSE06": "-0.48 0.87 0.10"}, {"nucleus": "²⁹Si", "count": 1, "place_Å": "0.07 3.45 2.40", "from_the_nearest_atom_with_the_most_spin_Å": 3.29, "neighbours": "4 O at 1.61 to 1.62 Å", "spin_on_each_atom": {"HSE06": 0.0, "DD-PBE0": 0.0, "r²SCAN": 0.0, "PBEsol": 0.0}, "isotropic_a_MHz": {"HSE06": 0.04, "DD-PBE0": 0.04, "r²SCAN": 0.05, "PBEsol": 0.08}, "axial_b_MHz": {"HSE06": -0.31, "DD-PBE0": -0.32, "r²SCAN": -0.31, "PBEsol": -0.31}, "principal_values_in_HSE06_MHz": [-0.58, 0.36, 0.36], "axis_of_b_in_HSE06": "-0.03 0.72 0.70"}], "zero_field_splitting": {"about": "It's for H = D(Sz² − S(S+1)/3) + E(Sx² − Sy²), and has only the electrons' magnetic dipole interaction, in one spin-polarised determinant. That leaves out spin–orbit coupling, which matters beside heavier atoms, or where two spins share one atom or a diatomic. It isn't corrected for spin contamination, which can change it by tens of per cent. A D or an E under about 150 MHz can be wholly the supercell's, and where E is near D/3, D's sign means little. Unless symmetry makes it zero, a small E beside a large D is rough, and is given only as a bound. It missed its check against 8 measured centres in diamond, SiC and h-BN: HSE06's median error in D's size was 42%, with 6 too large, and PBEsol's was 23%.", "D_MHz": {"HSE06": 59904, "DD-PBE0": 63209, "r²SCAN": 60654, "PBEsol": 53704}, "size_of_E_MHz": {"HSE06": "under 470", "DD-PBE0": "under 490", "r²SCAN": "under 490", "PBEsol": "under 430"}, "axis_in_HSE06": "0.55 0.64 0.54"}, "agreement_between_methods": {"about": "Each is against HSE06. The overlap is 1 − Σ|s − s′|/Σ(|s| + |s′|) over all atoms, and is 1 where their spins are the same. The counts and the mean are over the shells above that have a principal value of 5 MHz or more in HSE06, and the mean is of the changes' sizes, in the principal value whose axis lies nearest to that of HSE06's largest.", "DD-PBE0": {"overlap_of_the_atoms'_spins": 1.0, "shells_with_the_same_sign_of_a": "3 of 3", "same_strongest_shell": true, "mean_change_in_the_largest_principal_value_percent": 14}, "r²SCAN": {"overlap_of_the_atoms'_spins": 1.0, "shells_with_the_same_sign_of_a": "3 of 3", "same_strongest_shell": true, "mean_change_in_the_largest_principal_value_percent": 14}, "PBEsol": {"overlap_of_the_atoms'_spins": 0.99, "shells_with_the_same_sign_of_a": "3 of 3", "same_strongest_shell": true, "mean_change_in_the_largest_principal_value_percent": 22}}, "host_crystal": {"space_group": "P3_221", "primitive_cell_Å": ["4.9192 0.0000 0.0000", "-2.4596 4.2602 0.0000", "0.0000 0.0000 5.4160"], "supercell_matrix": [[-2, 1, 0], [-2, -3, 0], [2, 1, 2]], "nearest_image_Å": 13}, "run_times": ["a rough start in PBEsol or PBEsol+U, an HSE06 relaxation, and the couplings in HSE06 and then in the three other methods, in VASP (144 atoms): 7,064 s on 16 vCPUs (AMD EPYC)."]}